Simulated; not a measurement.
{"formula": "Li3Ce3MnSe8", "space_group": "R-3m", "property": "plasma frequency and Fermi velocity", "method": {"name": "r²SCAN", "program": "The DFT code and BoltzTraP2 26.3.1", "known_error": "In our tests on 28 metals, its plasma frequencies missed the measured ones by 13% in the median and were mostly too high, most of all in the magnets Fe and FeSn, at 1.7 and 2.6 times the measured."}, "notes": ["BoltzTraP2 interpolated the bands from 189 irreducible k-points. The sums over the Fermi surface are at 300 K, without spin–orbit coupling. The plasma frequency is Drude's, unscreened. All electrons are taken to have one mean free path λ, which isn't calculated. Correlations that make electrons heavier are left out.", "These are the figures of the magnetic order that is given, and can change much with that order.", "Where Ce's 4f states lie at the Fermi level, their correlation can make the real velocity and plasma frequency far lower.", "The remaining notes are on the crystal's structure and ground state.", "r²SCAN leaves the 4f electron of trivalent Ce at the Fermi level, which can make an insulator a metal. A partly filled 4f shell has several states in r²SCAN, and a calculation can end in one that is up to 0.1 eV per atom above the lowest.", "Without a U, r²SCAN can turn an insulating sulfide or selenide with moments into a metal, as r²SCAN did GaV₄S₈ in our tests, though most such metals had no gap in HSE06 either.", "r²SCAN can give a metal moments that are too large, or that the real one lacks, and can choose the wrong order."], "caution": "The crystal's structure or ground state is in some doubt; see the notes after the results.", "structure": {"cell": {"a": 8.25, "c": 19.183}, "sites": [["Li", "9d", 0.5, 0, 0.5], ["Ce", "9e", 0.5, 0, 0], ["Mn", "3a", 0, 0, 0], ["Se", "6c", 0, 0, 0.2464], ["Se", "18h", 0.1528, 0.8472, 0.0805]], "relaxed_in": "r²SCAN", "starting_structure": "a calculated one from the Alexandria database"}, "values": {"plasma_frequency_eV": 0.6, "rms_fermi_velocity_1e5_m_per_s": 0.49, "resistivity_times_mean_free_path_1e-16_ohm_m2": 101, "lowest_plasma_frequency_eV": 0.54, "highest_plasma_frequency_eV": 0.71, "resistivity_times_mean_free_path_along_best_axis_1e-16_ohm_m2": 79.8, "resistivity_times_mean_free_path_along_worst_axis_1e-16_ohm_m2": 117, "spin_polarisation_of_current_percent": 100}, "ground_state": {"method": "r²SCAN", "program": "dft", "energy_above_hull_meV_per_atom": 56, "magnetic_order": "ferromagnetic"}, "notes_on_the_results": {"notes": ["The plasma frequency is 0.54 eV in the ab plane and 0.71 along c, with a root mean square of 0.60.", "The resistivity times λ is 117 × 10⁻¹⁶ Ω m² in the ab plane and 79.8 along c, with a harmonic mean of 101.", "The mean plasma frequency is 0.60 eV for the majority spin and 0.00 eV for the minority spin, which add in squares. In these sums the two spins have 1.46 and 0.00 states per eV and atom. With one relaxation time, the current's spin polarisation is 100%, in favour of the majority spin.", "The remaining notes are on the crystal's structure and ground state.", "The Mn ions lie on a symmetry axis and, by a rough count from the net moment, may have their d level partly filled. Uniform strains that split it led to no clearly lower state, but no run started from a Jahn–Teller distortion that alternates from ion to ion. So r²SCAN could have missed a gap that needs such a distortion, or an order of the orbitals or charges.", "The ground state's Fermi level lies about 0.4 eV below a gap of about 0.3 eV, with 2 holes between them for every 15 atoms."]}, "run_times": {"this_property": ["r²SCAN single point with band energies, 5 runs (15 atoms, 7×7×7 k-mesh, spin-polarised): from 55 s (bands at 32 k-points) to 2.3 min (bands at 320 k-points) on 16 vCPUs (Intel Xeon), summing to 7.5 min.", "BoltzTraP2, band interpolation and Boltzmann transport, 3 runs (15 atoms, 5 bands): from 2 s (77 irreducible k-points) to 3 s (32 irreducible k-points) on 4 vCPUs, summing to 7 s.", "Together these used 2.0 vCPU-hours."]}}